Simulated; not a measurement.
{"formula": "BaMg2As2", "space_group": "Pnma", "property": "refractive index and optical absorption", "method": {"name": "r²SCAN+rVV10 by independent particles, moved to HSE06's gap, without excitons, local fields, phonons or spin–orbit coupling", "program": "dft", "known_error": "In our tests on 54 crystals with direct gaps over 1.2 eV, it missed the refractive index measured below the gap by 3% on average, while Abbe numbers were about a quarter too high, and absorption near the edge was often only half the measured."}, "notes": ["The onsets share the error of HSE06's gap. In our tests on 150 semiconductors to which it gave 1 to 4 eV, HSE06 missed the measured gap by 0.3 eV on average, and was up to about 1 eV too narrow in ionic ones.", "The remaining notes are on the crystal's structure and ground state.", "The gap in r²SCAN+rVV10 is typically 20 to 30% too narrow, by our tests."], "caution": "Some of these results are doubtful; see the notes after them.", "structure": {"cell": {"a": 10.556, "b": 4.375, "c": 11.241}, "sites": [["Ba", "4c", 0.2476, 0.25, 0.1798], ["Mg", "4c", 0.4076, 0.25, 0.4493], ["Mg", "4c", 0.4541, 0.25, 0.8958], ["As", "4c", 0.0135, 0.25, 0.8343], ["As", "4c", 0.1609, 0.25, 0.4685]], "relaxed_in": "r²SCAN+rVV10", "starting_structure": "a guess, made by putting other elements into another crystal's structure, and relaxing or resizing it with learned potentials"}, "values": {"refractive_index_at_long_wavelengths": 2.86, "electronic_permittivity": 8.19, "refractive_index_at_589_nm": 3.33, "refractive_index_at_589_nm_by_polarisation": {"along a": 3.35, "along b": 3.29, "along c": 3.36}, "birefringence_at_long_wavelengths": 0.088, "birefringence_at_589_nm": 0.064, "abbe_number": null, "onset_of_direct_absorption_at_1_per_μm_eV": 2.22, "onset_above_band_gap_eV": 0.53, "onset_of_direct_absorption_at_10_per_μm_eV": 2.75, "direct_absorption_at_589_nm_per_μm": 0.51, "efficiency_of_an_ideal_solar_cell_0.5_μm_thick_by_direct_absorption_percent": 14.9}, "ground_state": {"method": "r²SCAN+rVV10", "program": "dft", "energy_above_hull_meV_per_atom": 34, "magnetic_order": "none"}, "notes_on_the_results": {"notes": ["Every transition is moved up by 0.26 eV, which makes the least direct gap 1.70 eV, as in HSE06. That is also its band gap.", "The transition across r²SCAN+rVV10's least direct gap, at Γ, is forbidden or nearly so: its Kane energy 2|p|²/m is under 0.01 eV. The first transition at that point whose mean Kane energy is 1 eV or more lies 0.74 eV higher.", "Direct absorption that is under 1 per μm, but can still matter in a thick piece, begins at the least direct gap of 1.70 eV.", "Some polarisation reaches 1 per μm at 2.14 eV, and at 2.37 eV all of them do, a spread of 0.24 eV. By axis, it is first reached at 2.22 eV along a, 2.14 eV along b and 2.37 eV along c.", "Up to 9 eV, the mean ε₂, smoothed by 0.1 eV, has a peak of 14 at 3.7 eV.", "Light of 589 nm lies above the direct gap, so the index there is the real part of a complex one, which we haven't tested and which can change fast with the wavelength. The mean index rises by 0.5145 from 656 to 486 nm, for an Abbe number of 4.5, which doesn't count, since the crystal absorbs at or near those wavelengths.", "Sunlight (AM1.5G) offers 22.5 mA/cm² above the band gap of 1.70 eV, of which a film 500 nm thick on a mirror, with no reflection at its front, absorbs 11.7. With only the radiative loss of a perfect absorber with that gap, a film's efficiency would be 14.9%.", "Spin–orbit coupling, which is left out, narrows the band gap by 0.06 eV, and may move the onsets by as much.", "The remaining notes are on the crystal's structure and ground state.", "The crystal lies 34 meV per atom above another structure of this formula, one from the Materials Project in space group P-3m1."]}, "run_times": {"this_property": ["HSE06 single point (20 atoms, 32 k-points): 19 s on 32 vCPUs (AMD EPYC).", "r²SCAN+rVV10 single point with independent-particle optics (20 atoms, 32 k-points, 234 bands, k·p interpolation between the k-points): 3.2 min on 4 vCPUs (Intel Xeon).", "r²SCAN+rVV10 single point with independent-particle optics (20 atoms, 32 k-points, 1 k-point for the optics, 51 empty bands): 81 s on 4 vCPUs (Intel Xeon).", "Together these used 28 vCPU-minutes."]}}